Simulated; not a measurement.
{"formula": "AgInGeS4", "space_group": "I-4", "property": "infrared spectrum", "method": {"name": "r²SCAN+rVV10, from the harmonic vibrations at Γ and the Born charges, with the response to a field in r²SCAN", "program": "dft", "known_error": "In our tests of r²SCAN on 200 measured infrared and Raman lines of 41 crystals, half of the frequencies were within 1.6% and nine in ten within 7%, soft ones worst, but no intensity was compared with a measurement."}, "notes": ["By symmetry, the optical modes are 3A, seen in Raman spectra alone; and 5B + 5E, seen in both Raman and infrared spectra.", "Only a few kinds of bond are examined in naming a mode's motion, so it may also stretch others.", "The lines are at their harmonic, transverse frequencies. Stability away from Γ wasn't calculated. Intensities are areas, averaged over directions and for a mole of the formula as it's written. A relative one has the largest as 100, and is null where symmetry forbids the line. Brackets give the direction of the field that is absorbed. Only the main shares of the kinetic energy are given.", "The remaining notes are on the crystal's structure and ground state.", "r²SCAN+rVV10 puts Cu's and Ag's filled d levels too high, so such a compound's gap is typically 0.6 to 1.1 eV too narrow, and can close."], "structure": {"cell": {"a": 5.84, "c": 9.918}, "sites": [["Ag", "2a", 0, 0, 0], ["In", "2b", 0, 0, 0.5], ["Ge", "2c", 0, 0.5, 0.25], ["S", "8g", 0.232, 0.2601, 0.3579]], "relaxed_in": "r²SCAN+rVV10", "starting_structure": "a calculated one from the Alexandria database"}, "values": {"infrared_active_lines": 10, "strongest_line_cm-1": 308, "its_intensity_km_per_mol": 672, "total_intensity_km_per_mol": 1881, "highest_polar_longitudinal_frequency_cm-1": 411, "lines": [{"frequency_cm-1": 52, "symmetry": "E (⊥ c)", "relative_intensity": 2, "raman_active": true, "kinetic_energy": "Ag 53%, S 31%"}, {"frequency_cm-1": 65, "symmetry": "B (∥ c)", "relative_intensity": 0, "raman_active": true, "kinetic_energy": "Ag 59%, In 32%"}, {"frequency_cm-1": 106, "symmetry": "E (⊥ c)", "relative_intensity": 6, "raman_active": true, "kinetic_energy": "In 43%, S 25%, Ge 24%"}, {"frequency_cm-1": 168, "symmetry": "B (∥ c)", "relative_intensity": 0, "raman_active": true, "kinetic_energy": "Ge 54%, In 22%, S 19%"}, {"frequency_cm-1": 178, "symmetry": "B (∥ c)", "relative_intensity": 29, "raman_active": true, "kinetic_energy": "S 78%"}, {"frequency_cm-1": 192, "symmetry": "A", "relative_intensity": null, "raman_active": true, "kinetic_energy": "S 100%"}, {"frequency_cm-1": 200, "symmetry": "E (⊥ c)", "relative_intensity": 6, "raman_active": true, "kinetic_energy": "S 69%"}, {"frequency_cm-1": 283, "symmetry": "A", "relative_intensity": null, "raman_active": true, "kinetic_energy": "S 100%"}, {"frequency_cm-1": 308, "symmetry": "E (⊥ c)", "relative_intensity": 100, "raman_active": true, "kinetic_energy": "S 76%, In 16%"}, {"frequency_cm-1": 334, "symmetry": "B (∥ c)", "relative_intensity": 3, "raman_active": true, "kinetic_energy": "S 89%"}, {"frequency_cm-1": 353, "symmetry": "B (∥ c)", "relative_intensity": 70, "raman_active": true, "kinetic_energy": "S 78%, Ge 22%", "motion": "stretches Ge–S"}, {"frequency_cm-1": 366, "symmetry": "A", "relative_intensity": null, "raman_active": true, "kinetic_energy": "S 100%", "motion": "stretches Ge–S"}, {"frequency_cm-1": 393, "symmetry": "E (⊥ c)", "relative_intensity": 64, "raman_active": true, "kinetic_energy": "S 69%, Ge 30%", "motion": "stretches Ge–S"}]}, "ground_state": {"method": "r²SCAN+rVV10", "program": "dft", "energy_above_hull_meV_per_atom": 4, "magnetic_order": "none"}, "notes_on_the_results": {"notes": ["The Born charges, as means over directions and each element's atoms, are 0.98 for Ag, 2.97 for In, 2.92 for Ge and −1.72 for S. A line's dipole needn't follow from the mean Born charges, since their principal values run from −2.69 to −0.98 for S."]}, "run_times": {"this_property": ["r²SCAN+rVV10 finite-difference Γ-point phonons with their ground state (7 atoms, 5×5×5 k-mesh): 76 s on 16 vCPUs (Intel Xeon).", "r²SCAN DFPT permittivity and Born charges with their ground state (7 atoms, 5×5×5 k-mesh, further k-points of its own for the field's response): 15 s on 16 vCPUs (AMD EPYC).", "Together these used 24 vCPU-minutes."]}}